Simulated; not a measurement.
{"formula": "VRh2Zn", "space_group": "Pmmm", "property": "plasma frequency and Fermi velocity", "method": {"name": "r²SCAN", "program": "The DFT code and BoltzTraP2 26.3.1", "known_error": "In our tests on 28 metals, its plasma frequencies missed the measured ones by 13% in the median and were mostly too high, most of all in the magnets Fe and FeSn, at 1.7 and 2.6 times the measured."}, "notes": ["BoltzTraP2 interpolated the bands from 1120 irreducible k-points. The sums over the Fermi surface are at 300 K, without spin–orbit coupling. The plasma frequency is Drude's, unscreened. All electrons are taken to have one mean free path λ, which isn't calculated. Correlations that make electrons heavier are left out.", "These are the figures of the magnetic order that is given, and can change much with that order.", "The remaining notes are on the crystal's structure and ground state.", "r²SCAN can give a metal moments that are too large, or that the real one lacks, and can choose the wrong order."], "structure": {"cell": {"a": 2.968, "b": 5.89, "c": 6.152}, "sites": [["V", "2m", 0, 0.2292, 0], ["Rh", "2s", 0.5, 0, 0.2611], ["Rh", "2t", 0.5, 0.5, 0.2329], ["Zn", "2n", 0, 0.2653, 0.5]], "relaxed_in": "r²SCAN", "starting_structure": "a calculated one from the Alexandria database"}, "values": {"plasma_frequency_eV": 2.74, "rms_fermi_velocity_1e5_m_per_s": 2.97, "resistivity_times_mean_free_path_1e-16_ohm_m2": 22.0, "lowest_plasma_frequency_eV": 2.35, "highest_plasma_frequency_eV": 3.08, "resistivity_times_mean_free_path_along_best_axis_1e-16_ohm_m2": 16.7, "resistivity_times_mean_free_path_along_worst_axis_1e-16_ohm_m2": 27.1}, "ground_state": {"method": "r²SCAN", "program": "dft", "energy_above_hull_meV_per_atom": 6, "magnetic_order": "antiferromagnetic"}, "notes_on_the_results": {"notes": ["The plasma frequency is 3.08 eV along a, 2.73 along b and 2.35 along c, with a root mean square of 2.74. On their own k-mesh, these sums have 0.44 states per eV and atom at the Fermi level.", "The resistivity times λ is 16.7 × 10⁻¹⁶ Ω m² along a, 25.3 along b and 27.1 along c, with a harmonic mean of 22.0.", "The remaining notes are on the crystal's structure and ground state.", "The crystal's relaxation began in space group P4/mmm with 4 atoms in the primitive cell, and didn't keep that symmetry.", "Against the structure on which the magnetic orders were first compared, the lowest one's relaxation shifts atoms by up to 0.12 Å."]}, "run_times": {"this_property": ["r²SCAN single point with band energies, 10 runs (16 atoms, 1,008 k-points, spin-polarised): from 65 s (bands at 78 k-points) to 2.2 min (bands at 320 k-points) on 16 vCPUs (AMD EPYC), summing to 16 min.", "BoltzTraP2, band interpolation and Boltzmann transport, 4 runs (16 atoms): from 7 s (28 bands, 78 irreducible k-points) to 18 s (28 bands, 1,120 irreducible k-points) on 4 vCPUs (AMD EPYC), summing to 42 s.", "Together these used 4.3 vCPU-hours."]}}